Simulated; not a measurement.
{"formula": "LiAlP4O12", "space_group": "Pbcn", "property": "orbital make-up of the electronic states", "method": {"name": "r²SCAN, with Löwdin's projections of the states", "program": "our DFT code", "known_error": "In our tests on 61 crystals, our DFT code and VASP agreed within 0.05 eV on a centre and 1 point on a share nine times in ten, but another choice of orbitals often changes a share by 10 to 60% of itself, and typically moves a centre by 0.1 eV, or by 0.3 for an early metal's d and 0.7 for a metal's p."}, "notes": ["Our DFT code projects the states on free atoms' orbitals, made orthogonal by Löwdin's method, and our own script averages over energy, so counts and shares are approximate.", "A shell's centre is the mean energy of the middle 80% of its filled states, over all its element's atoms, and its marks are the means around their 10% and 90% points. Its count includes its share of the bonds, so a formally empty shell has one too.", "What a shell has below the lowest energy that is counted, as in the 2s bands of N, O and F, is left out, so its count can be short.", "Energies are from the valence-band top, and states are counted down to −12 eV. A shell may have gaps between its marks, so its centre is a mean and needn't be a level. Weight in a distant band can pull a mark far out, and the centre too.", "The shares of the highest filled and the lowest empty state are means over any states that are degenerate with them. Those within 0.3 eV can differ, since a flatter band nearby can outweigh that state.", "The remaining notes are on the crystal's structure and ground state.", "The gap in r²SCAN is typically 20 to 30% too narrow, by our tests."], "caution": "Some of these results are doubtful; see the notes after them.", "structure": {"cell": {"a": 12.454, "b": 8.256, "c": 8.942}, "sites": [["Li", "4c", 0, 0.0071, 0.25], ["Al", "4c", 0, 0.3673, 0.25], ["P", "8d", 0.1387, 0.1814, 0.0058], ["P", "8d", 0.1482, 0.4645, 0.5111], ["O", "8d", 0.0625, 0.1986, 0.1358], ["O", "8d", 0.067, 0.4729, 0.6336], ["O", "8d", 0.1041, 0.0906, 0.8735], ["O", "8d", 0.1203, 0.3659, 0.3772], ["O", "8d", 0.1802, 0.3577, 0.9592], ["O", "8d", 0.2442, 0.1042, 0.0802]], "relaxed_in": "r²SCAN", "starting_structure": "a calculated one from the Materials Project"}, "values": {"filled_shells": {"Al 3p": {"electrons_per_atom": 0.7, "centre_eV": -5.31, "lower_mark_eV": -7.1, "upper_mark_eV": -2.6}, "P 3p": {"electrons_per_atom": 1.1, "centre_eV": -5.64, "lower_mark_eV": -9.8, "upper_mark_eV": -1.7}, "O 2p": {"electrons_per_atom": 5.0, "centre_eV": -2.82, "lower_mark_eV": -7.3, "upper_mark_eV": -0.4}}, "shares_within_0.3_eV_of_the_valence_band_top_percent": {"O 2p": 96, "P 3p": 1, "the rest": 2}, "shares_within_0.3_eV_of_the_conduction_band_bottom_percent": {"O 2p": 5, "Al 3p": 2, "P 3p": 1, "the rest": 92}, "shares_of_the_highest_filled_state_percent": {"O 2p": 98, "P 3p": 1, "the rest": 2}, "shares_of_the_lowest_empty_state_percent": {"O 2p": 3, "P 3p": 1, "Al 3p": 1, "the rest": 96}}, "ground_state": {"method": "r²SCAN", "program": "our DFT code", "energy_above_hull_meV_per_atom": 1, "magnetic_order": "none"}, "notes_on_the_results": {"notes": ["The rest of the states lies in shells that aren't named, such as most elements' outer s, or in no orbital, as between the atoms. At the conduction-band bottom it is so large that the named shells are a poor description. Most metals' empty p shells aren't projected on, so their neighbours' counts and shares take in part of that weight."]}, "run_times": {"this_property": ["Our DFT code, r²SCAN single point with density of states (72 atoms, 3×3×3 k-mesh, 245-point k-mesh for the density of states): 4.8 min on 16 vCPUs (AMD EPYC)."]}}